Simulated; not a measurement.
{"formula": "PbCo2V2O8", "space_group": "I4_1cd", "property": "band gap", "method": {"name": "HSE06, without phonons or spin–orbit coupling, but for the values that name the coupling", "program": "dft", "known_error": "In our tests on 44 magnetic insulators of 3d metals, HSE06 missed the measured gap, mostly an edge of absorption, by 0.7 eV on average, and was usually too wide."}, "notes": ["Excitations within a partly filled d shell can absorb light far below this gap.", "That is with the moments along c, and is only an estimate, since a magnet's band edges may be other states in the two methods.", "The remaining notes are on the crystal's structure and ground state.", "r²SCAN+U can choose the wrong magnetic order, or give one to a crystal that really has none."], "values": {"band_gap_eV": 3.61, "gap_type": "direct", "valence_top_at": "Γ", "conduction_bottom_at": "Γ", "least_direct_gap_eV": 3.61, "band_gap_with_spin_orbit_eV": 3.56, "sizes_of_the_largest_moments_within_atomic_spheres_μB": {"Co": 2.6}}, "structure": {"cell": {"a": 12.37, "c": 8.48}, "sites": [["Pb", "8a", 0, 0, 0], ["Co", "16b", 0.1677, 0.1718, 0.3329], ["V", "16b", 0.0796, 0.2634, 0.9644], ["O", "16b", 0.0018, 0.1758, 0.3655], ["O", "16b", 0.0049, 0.3528, 0.5609], ["O", "16b", 0.1569, 0.1873, 0.0925], ["O", "16b", 0.1606, 0.3292, 0.8284]], "relaxed_in": "r²SCAN+U (U = 2.3 eV on Co and 1 eV on V)", "starting_structure": "a calculated one from the Materials Project"}, "ground_state": {"method": "r²SCAN+U", "program": "dft", "energy_above_hull_meV_per_atom": 0, "band_gap_eV": 2.71, "band_gap_with_spin_orbit_eV": 2.66, "magnetic_order": "antiferromagnetic"}, "notes_on_the_results": {"notes": ["The gap with spin–orbit coupling is HSE06's, less the 0.05 eV that the coupling takes from the gap in r²SCAN+U on this structure."]}, "run_times": {"this_property": ["HSE06 single point (52 atoms, 2×2×2 k-mesh, spin-polarised): 29 min on 16 vCPUs (AMD EPYC)."]}}